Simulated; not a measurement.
{"material": "ZrO2 with Fe on 18.8% of the cation sites and compensating vacancies on 4.69% of the O sites, stress-free", "wanted": "its permittivity, stiffness and piezoelectric constants", "series": ["ZrO2 with 6 X on cation sites and 3 anion vacancies, in a cell of 32 formula units, stress-free: the element X changes", "Fluorite oxides with 6 Fe on cation sites and 3 anion vacancies, in a cell of 32 formula units, stress-free: the host changes", "ZrO2 with 2n Fe on cation sites and n anion vacancies, in a cell of 32 formula units, stress-free: the number n changes"], "method": "Plane-wave PAW DFT in our DFT code, at 0 K, in a neutral periodic cell of 32 formula units, Zr26Fe6O61, with a smooth cutoff centred at 570 eV (510 in HSE06). Structures were searched with the learned potential PET-MAD, and relaxed on the forces of r²SCAN+rVV10. The cations are in one fixed quasi-random arrangement. Vacancies and guest anions are on the lowest sites that a search of each stress-free phase found. The search for the tetragonal phase leans against forms in which Hf and Zr lose their eighth bond, so such a form can lie lower. The cell's edges are relaxed and its angles held, but for the monoclinic one. The moments of Fe start high and parallel, and there is no Hubbard U. Values in r²SCAN, PBEsol, LDA and HSE06 are each relaxed again in that functional, on its own lattice. Gaps are between the last filled and the first empty level on four k-points that include Γ, after a search for lower electronic states. Optical permittivities and Born charges are by perturbation theory, on k-points that our DFT code refines. The ions' harmonic response, the stiffness and the Berry phases are by finite differences on the k-point (¼, ¼, ¼), and in HSE06 on those four points.", "definitions": "Permittivities are relative and at fixed strain, stiffnesses are at fixed field, and piezoelectric constants are the proper ones. All are those of one domain, with no part from moving walls, hopping defects or a change of phase. Axes 1, 2 and 3 are x, y and z, which lie along or near each cell's a, b and c. In the polar phase a is the long axis, and c points along the polarisation as counted from the fluorite structure. The tetragonal phase has a cell like the fluorite's, and its fourfold axis is that of its largest shift, which is usually a. d33f is along c, with the plane across it clamped. A mean is a third of the trace. The effective polar frequency is that at which one vibration with all the Born charges' strength would give the ions' part of the permittivity. The shifts are means along axis 3, for a field or a strain along it, and linearity is tested only there. Coordinations are Hoppe's effective ones.", "known_errors": ["Mean errors of r²SCAN+rVV10 against measurements at room temperature, with marks that were set beforehand: monoclinic and polar fluorites' static permittivity, 17% on 4 values (mark 25%); bulk yttria-stabilised zirconia's static permittivity, 21% on 4 values (mark 20%) and 44% on 1 change with doping, which misses; doped tetragonal and cubic films' static permittivity, 41% on 6 values (mark 25%), which misses; yttria-stabilised zirconia's optical permittivity, 9% on 1 value (mark 10%).", "For HfO2 and its alloys alone, the sizes were off by these amounts: static permittivity −31 to +145% (8 values).", "For ZrO2 and its alloys alone, the sizes were off by these amounts: static permittivity −11 to +27% (6 values); optical permittivity +9% (1 value).", "Laboratories differ by up to about half on these permittivities. Stiffnesses, piezoelectric constants, strained films and uncompensated vacancies weren't checked against measurements.", "Against denser k-meshes, in one or two doped cells, the semilocal permittivities, stiffnesses and e33 moved by 0.2% at most, and the shears' e by under 2%, but the one k-point splits tetragonal HfO2's two equal principal values by up to 6%.", "In 16 polar cells VASP, along our DFT code's patterns of shifts, differed on average by 2.9% in the ions' part of ε33, 3.7% in e33 and 0.6% in C33.", "In 3 doped hafnias, the standard deviation between two or three quasi-random arrangements was 0 to 2% in the monoclinic phase's mean static permittivity, 1 to 5% in the polar one's, 18 to 39% in the tetragonal one's and 7 to 43% in e33.", "In 5 doped zirconias, the standard deviation between two or three quasi-random arrangements was 0 to 1% in the monoclinic phase's mean static permittivity, 1 to 10% in the polar one's, 2 to 7% in the tetragonal one's and 3 to 32% in e33."], "doubts": ["Some of these results are doubtful; see the notes after them."], "phases": {"polar orthorhombic (Pca2₁)": {"mean_static_permittivity": {"r²SCAN+rVV10": 31.8, "r²SCAN": 29.5, "PBEsol": 29.9, "HSE06": 27.5}, "static_permittivity_11_22_33": {"r²SCAN+rVV10": [23.7, 29.4, 42.2], "r²SCAN": [22.5, 28.8, 37.0], "PBEsol": [24.3, 30.0, 35.5], "HSE06": [21.3, 27.2, 33.9]}, "mean_optical_permittivity": {"r²SCAN+rVV10": 5.28, "r²SCAN": 5.23, "PBEsol": 5.96, "HSE06": 4.72}, "e33_C_per_m2": {"r²SCAN+rVV10": -3.26, "r²SCAN": -2.51, "PBEsol": -2.25, "HSE06": -2.25}, "e31_C_per_m2": {"r²SCAN+rVV10": -2.34, "r²SCAN": -2.62, "PBEsol": -2.47, "HSE06": -2.51}, "e32_C_per_m2": {"r²SCAN+rVV10": -3.0, "r²SCAN": -2.33, "PBEsol": -2.08, "HSE06": -2.08}, "e15_C_per_m2": {"r²SCAN+rVV10": -0.14, "r²SCAN": -0.39, "PBEsol": -0.33, "HSE06": -0.41}, "e24_C_per_m2": {"r²SCAN+rVV10": 0.83, "r²SCAN": 0.54, "PBEsol": 0.51, "HSE06": 0.45}, "d33_pm_per_V": {"r²SCAN+rVV10": -9.5, "r²SCAN": -5.4, "PBEsol": -4.9, "HSE06": -4.7}, "d31_pm_per_V": {"r²SCAN+rVV10": -5.9, "r²SCAN": -8.6, "PBEsol": -8.0, "HSE06": -8.8}, "d32_pm_per_V": {"r²SCAN+rVV10": -7.6, "r²SCAN": -3.3, "PBEsol": -2.8, "HSE06": -2.5}, "d15_pm_per_V": {"r²SCAN+rVV10": 0.3, "r²SCAN": -9.9, "PBEsol": -7.7, "HSE06": -12.0}, "d24_pm_per_V": {"r²SCAN+rVV10": 19.8, "r²SCAN": 10.0, "PBEsol": 9.0, "HSE06": 8.2}, "d33f_pm_per_V": {"r²SCAN+rVV10": -12.41, "r²SCAN": -7.78, "PBEsol": -7.36, "HSE06": -6.67}, "C11_C22_C33_GPa": {"r²SCAN+rVV10": [261, 315, 313], "r²SCAN": [235, 319, 317], "PBEsol": [238, 307, 304], "HSE06": [229, 333, 330]}, "C23_C13_C12_GPa": {"r²SCAN+rVV10": [88, 68, 102], "r²SCAN": [94, 57, 89], "PBEsol": [95, 64, 93], "HSE06": [98, 51, 86]}, "C44_C55_C66_GPa": {"r²SCAN+rVV10": [62, 41, 87], "r²SCAN": [64, 39, 77], "PBEsol": [59, 43, 75], "HSE06": [67, 35, 77]}, "Hill_bulk_and_shear_moduli_GPa": {"r²SCAN+rVV10": [149, 72], "r²SCAN": [146, 72], "PBEsol": [147, 70], "HSE06": [146, 71]}, "gap_eV": {"r²SCAN+rVV10": 1.48, "r²SCAN": 1.46, "PBEsol": 0.48, "LDA": 0.23, "HSE06": 3.36}, "lattice_constants_A": {"r²SCAN+rVV10": [5.242, 5.026, 5.067], "r²SCAN": [5.268, 5.038, 5.084], "PBEsol": [5.235, 5.018, 5.06], "LDA": [5.18, 4.981, 5.018], "HSE06": [5.257, 5.026, 5.073]}, "no_value": {"LDA": "Its gap is under 0.3 eV, so no response was calculated."}, "what_explains_them_in_r²SCAN+rVV10": {"volume_per_cation_site_A3": 33.38, "density_g_per_cm3": 5.726, "by_element": {"Fe": {"coordination": 5.1, "bond_A": 2.004, "bader_charge_e": 1.85, "mean_born_charge_e": 3.69, "shift_against_O_pm_per_MV_per_cm": 1.71, "shift_against_O_pm_per_percent_of_strain": -2.77}, "Zr": {"coordination": 6.5, "bond_A": 2.134, "bader_charge_e": 2.68, "mean_born_charge_e": 5.37, "shift_against_O_pm_per_MV_per_cm": 1.41, "shift_against_O_pm_per_percent_of_strain": -1.74}, "O": {"coordination": 3.3, "bond_A": 2.109, "bader_charge_e": -1.32, "mean_born_charge_e": -2.65}}, "largest_shear_stress_that_the_held_shape_leaves_GPa": 1.1, "anions'_mean_polar_shift_A": 0.248, "moment_muB": 30.0, "vacancies'_and_guest_anions'_sites": [{"what": "anion vacancy", "bonded_sites": ["Fe", "Fe", "Zr"], "nearest_dopant_A": 2.0, "nearest_vacancy_A": 2.8}, {"what": "anion vacancy", "bonded_sites": ["Fe", "Fe", "Zr"], "nearest_dopant_A": 2.1, "nearest_vacancy_A": 2.8}, {"what": "anion vacancy", "bonded_sites": ["Fe", "Fe", "Zr", "Zr"], "nearest_dopant_A": 2.2, "nearest_vacancy_A": 3.1}], "effective_polar_frequency_per_cm": 261, "ions'_part_of_the_permittivity_33": {"linear": 36.9, "between fields of ±1 MV/cm": 33.3}, "with_the_ions_clamped": {"e33_C_per_m2": 0.59, "C33_GPa": 408}, "ions'_part_of_e33_C_per_m2": {"linear": -3.85, "between strains of ±0.5%": -3.62}}}, "tetragonal (P4₂/nmc)": {"mean_static_permittivity": {"r²SCAN+rVV10": 35.0, "r²SCAN": 36.6, "PBEsol": 39.8, "LDA": 36.1, "HSE06": 33.9}, "static_permittivity's_principal_values": {"r²SCAN+rVV10": [25.0, 35.7, 44.2], "r²SCAN": [25.6, 36.3, 47.9], "PBEsol": [26.9, 36.9, 55.6], "LDA": [24.7, 38.2, 45.5], "HSE06": [24.7, 34.7, 42.3]}, "mean_optical_permittivity": {"r²SCAN+rVV10": 5.3, "r²SCAN": 5.27, "PBEsol": 5.99, "LDA": 6.04, "HSE06": 4.77}, "Hill_bulk_and_shear_moduli_GPa": {"r²SCAN+rVV10": [190, 69]}, "gap_eV": {"r²SCAN+rVV10": 1.6, "r²SCAN": 1.64, "PBEsol": 0.65, "LDA": 0.34, "HSE06": 3.51}, "lattice_constants_A": {"r²SCAN+rVV10": [5.144, 5.074, 5.053], "r²SCAN": [5.162, 5.086, 5.066], "PBEsol": [5.132, 5.065, 5.043], "LDA": [5.085, 5.021, 5.0], "HSE06": [5.142, 5.074, 5.054]}, "share_of_Hf_and_Zr_with_eight_bonds_of_those_that_vacancies_allow": {"r²SCAN+rVV10": 0.62, "r²SCAN": 0.62, "PBEsol": 0.62, "LDA": 0.8, "HSE06": 0.49}, "what_explains_them_in_r²SCAN+rVV10": {"volume_per_cation_site_A3": 32.97, "density_g_per_cm3": 5.796, "by_element": {"Fe": {"coordination": 4.6, "bond_A": 1.97, "bader_charge_e": 1.85, "mean_born_charge_e": 3.56, "shift_against_O_pm_per_MV_per_cm": 1.38}, "Zr": {"coordination": 6.6, "bond_A": 2.144, "bader_charge_e": 2.68, "mean_born_charge_e": 5.4, "shift_against_O_pm_per_MV_per_cm": 1.27}, "O": {"coordination": 3.3, "bond_A": 2.112, "bader_charge_e": -1.33, "mean_born_charge_e": -2.65}}, "largest_shear_stress_that_the_held_shape_leaves_GPa": 0.6, "anions'_mean_tetragonal_shift_along_a_b_c_A": [0.25, 0.07, 0.02], "moment_muB": 30.0, "vacancies'_and_guest_anions'_sites": [{"what": "anion vacancy", "bonded_sites": ["Fe", "Zr", "Zr", "Zr"], "nearest_dopant_A": 2.1, "nearest_vacancy_A": 3.2}, {"what": "anion vacancy", "bonded_sites": ["Fe", "Fe", "Fe", "Zr"], "nearest_dopant_A": 2.1, "nearest_vacancy_A": 3.3}, {"what": "anion vacancy", "bonded_sites": ["Fe", "Zr", "Zr", "Zr"], "nearest_dopant_A": 2.1, "nearest_vacancy_A": 3.2}], "effective_polar_frequency_per_cm": 246, "ions'_part_of_the_permittivity_33": {"linear": 30.1, "between fields of ±1 MV/cm": 31.2}}}, "monoclinic (P2₁/c)": {"mean_static_permittivity": {"r²SCAN+rVV10": 19.9, "r²SCAN": 20.2, "PBEsol": 21.4, "HSE06": 19.2}, "static_permittivity's_principal_values": {"r²SCAN+rVV10": [17.3, 21.0, 21.5], "r²SCAN": [17.6, 21.4, 21.8], "PBEsol": [18.3, 22.6, 23.4], "HSE06": [17.0, 20.1, 20.5]}, "mean_optical_permittivity": {"r²SCAN+rVV10": 5.06, "r²SCAN": 5.03, "PBEsol": 5.7, "HSE06": 4.55}, "Hill_bulk_and_shear_moduli_GPa": {"r²SCAN+rVV10": [177, 78]}, "gap_eV": {"r²SCAN+rVV10": 1.47, "r²SCAN": 1.49, "PBEsol": 0.45, "LDA": 0.15, "HSE06": 3.39}, "lattice_constants_A": {"r²SCAN+rVV10": [5.293, 5.126, 5.15], "r²SCAN": [5.316, 5.144, 5.158], "PBEsol": [5.288, 5.121, 5.146], "LDA": [5.238, 5.077, 5.108], "HSE06": [5.303, 5.138, 5.142]}, "no_value": {"LDA": "Its gap is under 0.3 eV, so no response was calculated."}, "what_explains_them_in_r²SCAN+rVV10": {"angles_deg": [90.0, 90.0, 99.4], "volume_per_cation_site_A3": 34.47, "density_g_per_cm3": 5.545, "by_element": {"Fe": {"coordination": 5.0, "bond_A": 1.997, "bader_charge_e": 1.86, "mean_born_charge_e": 3.64, "shift_against_O_pm_per_MV_per_cm": 0.73}, "Zr": {"coordination": 6.5, "bond_A": 2.129, "bader_charge_e": 2.67, "mean_born_charge_e": 5.29, "shift_against_O_pm_per_MV_per_cm": 0.58}, "O": {"coordination": 3.3, "bond_A": 2.106, "bader_charge_e": -1.32, "mean_born_charge_e": -2.61}}, "largest_shear_stress_that_the_held_shape_leaves_GPa": 0.6, "moment_muB": 30.0, "vacancies'_and_guest_anions'_sites": [{"what": "anion vacancy", "bonded_sites": ["Fe", "Fe", "Zr"], "nearest_dopant_A": 2.0, "nearest_vacancy_A": 2.8}, {"what": "anion vacancy", "bonded_sites": ["Fe", "Fe", "Zr"], "nearest_dopant_A": 2.1, "nearest_vacancy_A": 2.8}, {"what": "anion vacancy", "bonded_sites": ["Fe", "Zr", "Zr"], "nearest_dopant_A": 2.1, "nearest_vacancy_A": 5.6}], "effective_polar_frequency_per_cm": 341, "ions'_part_of_the_permittivity_33": {"linear": 15.8, "between fields of ±1 MV/cm": 15.8}}}}, "changes": {"from": "ZrO2, stress-free", "the polar phase's mean static permittivity": {"r²SCAN+rVV10": 6.8, "r²SCAN": 3.7, "PBEsol": 3.5, "HSE06": 2.7, "methods_agree_on_the_sign": "yes"}, "the polar phase's e33, in C/m²": {"r²SCAN+rVV10": -1.6, "r²SCAN": -1.03, "PBEsol": -0.69, "HSE06": -0.84, "methods_agree_on_the_sign": "yes"}, "the polar phase's d33 with its plane clamped, in pm/V": {"r²SCAN+rVV10": -7.98, "r²SCAN": -3.88, "PBEsol": -3.07, "HSE06": -3.11, "methods_agree_on_the_sign": "yes"}, "the tetragonal phase's mean static permittivity": {"r²SCAN+rVV10": -13.7, "r²SCAN": -20.2, "PBEsol": -11.7, "LDA": -4.1, "HSE06": -18.4, "methods_agree_on_the_sign": "yes"}, "the monoclinic phase's mean static permittivity": {"r²SCAN+rVV10": 0.1, "r²SCAN": 0.1, "PBEsol": 0.8, "HSE06": 0.0, "methods_agree_on_the_sign": "too close to tell"}}, "r²SCAN+rVV10_structure_of_the_polar_phase": {"cell_A": [[10.484, 0.0, 0.0], [0.0, 10.052, 0.0], [0.0, 0.0, 10.134]], "fractional_positions": {"Fe": "0.9762 0.9955 0.9972; 0.7705 0.5021 0.7420; 0.5331 0.7711 0.7306; 0.5096 0.4931 0.4934; 0.5377 0.2380 0.2455; 0.2266 0.4780 0.7752", "Zr": "0.9793 0.9947 0.5028; 0.0156 0.7618 0.7555; 0.0143 0.7645 0.2485; 0.9758 0.4913 0.0026; 0.9907 0.4944 0.5022; 0.0054 0.2571 0.7512; 0.0186 0.2538 0.2498; 0.7655 0.9923 0.7542; 0.7666 0.9894 0.2418; 0.7318 0.7490 0.9903; 0.7336 0.7547 0.4993; 0.7677 0.4847 0.2557; 0.7344 0.2561 0.9943; 0.7349 0.2643 0.5065; 0.4912 0.9857 0.9973; 0.4882 0.9962 0.4976; 0.5144 0.7473 0.2543; 0.4877 0.4699 0.0265; 0.5104 0.2695 0.7424; 0.2698 0.9907 0.7584; 0.2697 0.9969 0.2469; 0.2383 0.7636 0.0018; 0.2297 0.7793 0.5000; 0.2492 0.5100 0.2336; 0.2310 0.2483 0.9993; 0.2331 0.2557 0.5064", "O": "0.8628 0.8532 0.8721; 0.8856 0.8537 0.6241; 0.8645 0.8552 0.3737; 0.8921 0.8561 0.1186; 0.9287 0.5983 0.8287; 0.8238 0.5938 0.5732; 0.9368 0.5906 0.3243; 0.8170 0.5911 0.0795; 0.8542 0.3636 0.8694; 0.8900 0.3596 0.6213; 0.8743 0.3532 0.3759; 0.8853 0.3511 0.1239; 0.9320 0.0897 0.8252; 0.8207 0.0947 0.5772; 0.9367 0.0869 0.3199; 0.8178 0.0874 0.0662; 0.6167 0.8912 0.8672; 0.6357 0.8952 0.6198; 0.6132 0.8906 0.3693; 0.6383 0.8797 0.1200; 0.6607 0.6465 0.8172; 0.5575 0.6593 0.5666; 0.6802 0.6514 0.3261; 0.5673 0.6443 0.0797; 0.5959 0.3807 0.8880; 0.6439 0.3971 0.6385; 0.6167 0.3885 0.3802; 0.6395 0.3830 0.1327; 0.6774 0.1584 0.8193; 0.5705 0.1608 0.5753; 0.6895 0.1539 0.3268; 0.5719 0.1481 0.0793; 0.3691 0.8525 0.8752; 0.3837 0.8492 0.6259; 0.3671 0.8624 0.3730; 0.3918 0.8538 0.1261; 0.4193 0.5744 0.3365; 0.3250 0.5906 0.0655; 0.3559 0.3824 0.8708; 0.3903 0.3739 0.5812; 0.3831 0.3510 0.1552; 0.4303 0.1010 0.8275; 0.3215 0.0916 0.5789; 0.4325 0.1094 0.3308; 0.3200 0.0852 0.0677; 0.1147 0.8909 0.8838; 0.1313 0.9034 0.6304; 0.1185 0.9012 0.3817; 0.1452 0.8836 0.1357; 0.1936 0.6518 0.8213; 0.0865 0.6574 0.5781; 0.1837 0.6681 0.3319; 0.0811 0.6429 0.0870; 0.1012 0.3862 0.8806; 0.1393 0.3969 0.6322; 0.1330 0.3985 0.3771; 0.1328 0.3848 0.1221; 0.1824 0.1620 0.8185; 0.0689 0.1647 0.5692; 0.1886 0.1644 0.3247; 0.0705 0.1458 0.0734"}}, "notes_on_the_results": {"doubts": ["In PBEsol the polar phase's gap is under 0.6 eV, where a functional's error in the gap can weigh heavily on the responses.", "In r²SCAN+rVV10, r²SCAN, PBEsol and HSE06 the tetragonal cell has distorted with the cell's own period, and only 49 to 62% of the Hf and Zr that could have eight bonds keep them. That can halve its permittivity. The other methods are in a less distorted form.", "In LDA the tetragonal phase's gap is under 0.6 eV, where a functional's error in the gap can weigh heavily on the responses.", "In PBEsol the monoclinic phase's gap is under 0.6 eV, where a functional's error in the gap can weigh heavily on the responses.", "In the monoclinic phase our DFT code warned of lower_energy_magnetic_state."]}, "run_times": ["one phase's search with PET-MAD, and its r²SCAN+rVV10 relaxations in our DFT code, 6 runs (93 atoms): 1,050 to 6,629 s each on 8 vCPUs (AMD EPYC).", "r²SCAN+rVV10 relaxations and responses to fields and strains, for 3 phases, in our DFT code (93 atoms): 485 s on one H200.", "the phases relaxed again in r²SCAN, in our DFT code, with steps from PET-MAD (93 atoms): 687 s on 8 vCPUs (AMD EPYC).", "r²SCAN relaxations and responses to fields and strains, for 3 phases, in our DFT code (93 atoms): 257 s on one H200.", "the phases relaxed again in PBEsol, in our DFT code, with steps from PET-MAD (93 atoms): 367 s on 8 vCPUs (AMD EPYC).", "PBEsol relaxations and responses to fields and strains, for 3 phases, in our DFT code (93 atoms): 146 s on one H200.", "the phases relaxed again in LDA, in our DFT code, with steps from PET-MAD (93 atoms): 479 s on 8 vCPUs (AMD EPYC).", "LDA relaxations and responses to fields and strains, for 3 phases, in our DFT code (93 atoms): 78 s on one H200.", "HSE06 relaxations and responses to fields and strains, for 3 phases, in our DFT code (93 atoms): 785 s on one H200."]}